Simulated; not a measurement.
{"subject": "A step of wet etching: the Si–N bond of Si(OH)₃–N(CH₃)₂, attacked in water by OH⁻, with 3 further water molecules", "context": "The cluster is a free molecule that stands for one site of SiCN, with no lattice to hold it. The etchant is met in TMAH, KOH and ammonia baths. Clusters and etchants are crossed systematically, so this needn't be a workable etch, and one step's rate isn't a film's etch rate.", "cluster_smiles": "C[N:2](C)[Si:1](O)(O)O", "etchant_smiles": "[OH-:3]", "numbered_atoms": "1 is the centre, 2 leaves it, and 3 or an atom like it attacks. Protons on N, O, S and halogens are free to move, so the names are of the starting forms.", "total_charge": -1, "method": {"search": "A learned potential (OrbMol-v2), with a correction for the solvent that we fitted to DFT, searched at random for the complexes, intermediates and saddles, with protons passing directly or by way of the other molecules. It kept only paths on which the named etchant breaks the named bond, though a water may bind the centre too, and which leave the cluster's other bonds whole. So an attack by another of the molecules, on another bond or on a capping group may be faster. Most of that search ran on a quicker network that we taught to copy the potential, which then refined the lowest. All structures are closed shells, so no path by way of radicals, or of the solid's own electrons and holes, was searched.", "structures_and_vibrations": "B3LYP-D4 in PySCF, in a C-PCM continuum of water with SMD's radii (but at least 2 Å for metals), then converged the lowest candidates, followed each saddle downhill to both its ends by relaxations in short steps, and gave the vibrations, by differences of its forces. Its basis is def2-SVP on H to F, and def2-TZVP on heavier atoms without the main groups' f functions, with diffuse functions on N, chalcogens and halogens. Every structure, vibration and energy here is from DFT or beyond. ", "energies": "Final energies are single points by PySCF, in the def2-TZVPD basis with density fitting, in SMD's continuum of water at 25 °C, with SMD18's radii for Br and I and at least 2 Å for each metal. Elements past Kr have def2's scalar-relativistic core potentials, and there is no other relativity, no spin–orbit coupling and no counterpoise correction. The second continuum is C-PCM, with 1.2 times the van der Waals radii (1.32 Å for H, and at least 2.4 Å for metals) and no surface tensions. The values in a vacuum are on the same structures. There most ions with two or more negative charges don't bind their last electrons, which only the basis holds in. CCSD(T) is a composite estimate of its basis limit in a vacuum, with ωB97M-V's solvation energy added: Hartree–Fock in quadruple zeta, MP2's correlation extrapolated from triple and quadruple zeta (both by PySCF), and Psi4's DLPNO-CCSD(T) less its local MP2 in triple zeta, with its normal cut-offs, but for a tight one on pairs and looser ones on triples. The bases are jun-cc-pV(n+d)Z for H, B to F and Al to Cl, cc-pwCVnZ for the d block, and aug-cc-pwCVnZ less its highest diffuse shell for the heavier p block, with core potentials from Cu on. The d block's outer cores and the heavier p block's d shells are correlated, and other cores are frozen. On 14 small reactions of ours, the local approximation was 0.014 eV (0.6% of their mean size) from canonical CCSD(T) on average, and at most 0.04 eV (3%), and bound every complex a little too weakly.", "charges_and_bond_orders": "Charges, Wiberg's bond orders (both in intrinsic atomic orbitals) and frontier levels are ωB97M-V's in SMD. Atoms are numbered by their lines in that point's own structure, and angles are in degrees.", "free_energies": "A free energy adds to each method's energy the zero-point and thermal terms of a rigid rotor and harmonic oscillator, with Grimme's free-rotor entropy for soft modes, at 1 mol/L. Each state is the lowest arrangement that was found for it, with no symmetry number or entropy of conformers, so values are for one bond. Changes of conformer and of hydrogen bonds, the moves of protons away from an intermediate's centre or within the reactants' and products' complexes, and a metal's uptake of water are all taken to be fast.", "barriers_and_rates": "The barrier is the largest rise in free energy along the path, from the separate reactants, their complex, or any intermediate that is reached before that rise's top. B3LYP-D4, with estimated thermal terms, judges which minima off the path are so reached. But where such a minimum seemed deep enough to raise the barrier, and its way in lay within about 30 kJ/mol of that top, ωB97M-V at 25 °C settles it for all methods. Every method's barrier is along the path that is lowest by ωB97M-V, which needn't be its own lowest. Rates are Eyring's, with no tunnelling or recrossing. The continuum is that of pure water at 25 °C at every temperature, which is a rough stand-in for a hot or concentrated bath, and its own entropy is counted in the energy. Bringing molecules together costs a gas's entropy here, so a barrier from the separate reactants probably grows too fast with temperature, by roughly 15 kJ/mol in 100 K, and these rates give no reliable activation energy."}, "known_errors": "These calculations missed their check against measurements, in every method. On 31 measured rates of molecules in water, ωB97M-V's barriers are 13 kJ/mol (17%) off on average, which is over a hundredfold in rate. It orders 49 of 53 clearly different pairs of molecules' rates rightly, but its differences are about as far off as the measured ones are large. Against 19 etch rates of Si, Ge and their compounds, each taken as one site's barrier, it's 27 kJ/mol (30%) off, and orders only 16 of 21 clear pairs rightly, so it doesn't predict selectivities. Its 22 activation energies are 30 kJ/mol (51%) too low on average. No molecule tested an oxidation, fluoride's attack on Si, or any bond of Si or Ge but Si–O, and nothing tested HfO₂, ZrO₂, a low-k film or any III–V compound but AlN. For Si–N bonds, ωB97M-V's barriers are 38 kJ/mol (40%) too low on average against six etch rates of silicon nitride, and they wrongly make it faster than silica in dilute HF. Water's own path also runs in such a bath, so a barrier above water's doesn't mean that this etchant slows the step. In our own tests, three new searches in place of the one, with an earlier and less thorough way of following them up, moved 102 barriers by 4 kJ/mol (6%) on average, 13 of them by over 10, and by at most 26. Converging and vibrating the structures again in a triple-zeta basis on every atom moved 21 smaller cases' barriers by 1.2 kJ/mol (1.4%) on average, and by at most 4. The forces leave out the grid's response. Adding it, on a finer grid, moved 34 structures' free energies by 0.3 kJ/mol on average (0.4% of a typical barrier), and by at most 3.", "separate_reactants": {"about": "The zero of every level is the cluster alone at 1 mol/L, and the etchant together with its waters at 1 mol/L, each in the continuum.", "cluster": {"centre": "Si4", "centre's_charge": 1.89, "centre's_neighbours": [{"atoms": "Si4–N2", "group": "N(C)(C), which leaves", "length_ang": 1.695, "bond_order": 0.79, "charge": -0.72, "hydrogen_bonds_accepted": 0}, {"atoms": "Si4–O5", "group": "OH", "length_ang": 1.651, "bond_order": 0.72, "charge": -0.92, "hydrogen_bonds_accepted": 0, "angle_from_the_leaving_atom": 117}, {"atoms": "Si4–O6", "group": "OH", "length_ang": 1.644, "bond_order": 0.74, "charge": -0.92, "hydrogen_bonds_accepted": 0, "angle_from_the_leaving_atom": 107}, {"atoms": "Si4–O7", "group": "OH", "length_ang": 1.646, "bond_order": 0.74, "charge": -0.91, "hydrogen_bonds_accepted": 0, "angle_from_the_leaving_atom": 110}], "highest_filled_eV": -8.751, "lowest_empty_eV": 0.744}, "etchant_with_its_waters": {"molecules": "OH⁻ + 3 H₂O", "highest_filled_eV": -9.85}}, "mechanism": "associative: the centre takes a new group, and the bond breaks afterwards", "lowest_path_found": [{"point": "the reactants' complex", "molecules": "SiC₂H₈NO₃⁻ + 4 H₂O", "free_energy_at_25_C_kJ_per_mol": {"ωB97M-V": -7.4, "PBE0-D3(BJ)": -8.5, "r²SCAN-D4": -16.6, "LC-ωPBE-D3(BJ)": -3.6, "ωB97M-V in C-PCM": 1.8}, "energy_without_thermal_terms_by_ωB97M-V_kJ_per_mol": -85.9, "centre": "Si4", "centre's_charge": 1.8, "centre's_neighbours": [{"atoms": "Si4–N2", "group": "NH(C)(C), which leaves", "length_ang": 1.905, "bond_order": 0.43, "charge": -0.51, "hydrogen_bonds_accepted": 0}, {"atoms": "Si4–O5", "group": "O", "length_ang": 1.577, "bond_order": 1.02, "charge": -1.14, "hydrogen_bonds_accepted": 1, "angle_from_the_leaving_atom": 105}, {"atoms": "Si4–O6", "group": "OH", "length_ang": 1.671, "bond_order": 0.68, "charge": -0.93, "hydrogen_bonds_accepted": 0, "angle_from_the_leaving_atom": 101}, {"atoms": "Si4–O7", "group": "O", "length_ang": 1.59, "bond_order": 0.95, "charge": -1.09, "hydrogen_bonds_accepted": 2, "angle_from_the_leaving_atom": 104}]}, {"point": "saddle 1", "what": "Between the two ends of its descents, Si4–O10 forms, H19 moves from O11 to O6 and H25 moves from O10 to O11.", "unstable_mode_per_cm": "195i", "that_mode_mostly_changes": ["O11–H25", "Si4–O10", "O10–H25"], "free_energy_at_25_C_kJ_per_mol": {"ωB97M-V": 40.9, "PBE0-D3(BJ)": 45.8, "r²SCAN-D4": 30.0, "LC-ωPBE-D3(BJ)": 47.0, "ωB97M-V in C-PCM": 42.2}, "energy_without_thermal_terms_by_ωB97M-V_kJ_per_mol": -43.8, "centre": "Si4", "centre's_charge": 1.8, "centre's_neighbours": [{"atoms": "Si4–N2", "group": "NH(C)(C), which leaves", "length_ang": 1.973, "bond_order": 0.41, "charge": -0.47, "hydrogen_bonds_accepted": 0}, {"atoms": "Si4–O5", "group": "O", "length_ang": 1.592, "bond_order": 0.95, "charge": -1.11, "hydrogen_bonds_accepted": 2, "angle_from_the_leaving_atom": 97}, {"atoms": "Si4–O6", "group": "OH", "length_ang": 1.656, "bond_order": 0.73, "charge": -0.96, "hydrogen_bonds_accepted": 0, "angle_from_the_leaving_atom": 91}, {"atoms": "Si4–O7", "group": "OH", "length_ang": 1.671, "bond_order": 0.7, "charge": -0.92, "hydrogen_bonds_accepted": 0, "angle_from_the_leaving_atom": 89}, {"atoms": "Si4–O10", "group": "OH₂", "length_ang": 2.111, "bond_order": 0.31, "charge": -0.78, "hydrogen_bonds_accepted": 0, "angle_from_the_leaving_atom": 172}], "other_changing_bonds": [{"atoms": "O10–H25", "length_ang": 1.08, "bond_order": 0.57}, {"atoms": "O11–H19", "length_ang": 1.686, "bond_order": 0.14}, {"atoms": "O11–H25", "length_ang": 1.399, "bond_order": 0.29}]}, {"point": "intermediate 1", "what": "an adduct", "molecules": "SiC₂H₁₀NO₄⁻ + 3 H₂O", "free_energy_at_25_C_kJ_per_mol": {"ωB97M-V": -20.6, "PBE0-D3(BJ)": -11.5, "r²SCAN-D4": -23.1, "LC-ωPBE-D3(BJ)": -14.8, "ωB97M-V in C-PCM": -16.9}, "energy_without_thermal_terms_by_ωB97M-V_kJ_per_mol": -94.4, "centre": "Si4", "centre's_charge": 1.81, "centre's_neighbours": [{"atoms": "Si4–N2", "group": "NH(C)(C), which leaves", "length_ang": 2.149, "bond_order": 0.3, "charge": -0.47, "hydrogen_bonds_accepted": 0}, {"atoms": "Si4–O5", "group": "O", "length_ang": 1.618, "bond_order": 0.84, "charge": -1.04, "hydrogen_bonds_accepted": 3, "angle_from_the_leaving_atom": 89}, {"atoms": "Si4–O6", "group": "OH", "length_ang": 1.758, "bond_order": 0.6, "charge": -0.97, "hydrogen_bonds_accepted": 0, "angle_from_the_leaving_atom": 172}, {"atoms": "Si4–O7", "group": "OH", "length_ang": 1.692, "bond_order": 0.67, "charge": -0.93, "hydrogen_bonds_accepted": 0, "angle_from_the_leaving_atom": 82}, {"atoms": "Si4–O8", "group": "OH", "length_ang": 1.687, "bond_order": 0.68, "charge": -0.93, "hydrogen_bonds_accepted": 0, "angle_from_the_leaving_atom": 83}]}, {"point": "saddle 2", "what": "Between the two ends of its descents, Si4–N2 breaks.", "unstable_mode_per_cm": "138i", "that_mode_mostly_changes": ["N2–Si4"], "free_energy_at_25_C_kJ_per_mol": {"ωB97M-V": -19.0, "PBE0-D3(BJ)": -9.0, "r²SCAN-D4": -20.4, "LC-ωPBE-D3(BJ)": -9.9, "ωB97M-V in C-PCM": -17.1}, "energy_without_thermal_terms_by_ωB97M-V_kJ_per_mol": -90.4, "centre": "Si4", "centre's_charge": 1.84, "centre's_neighbours": [{"atoms": "Si4–N2", "group": "NH(C)(C), which leaves", "length_ang": 2.432, "bond_order": 0.19, "charge": -0.48, "hydrogen_bonds_accepted": 0}, {"atoms": "Si4–O5", "group": "O", "length_ang": 1.605, "bond_order": 0.88, "charge": -1.04, "hydrogen_bonds_accepted": 3, "angle_from_the_leaving_atom": 85}, {"atoms": "Si4–O6", "group": "OH", "length_ang": 1.722, "bond_order": 0.64, "charge": -0.96, "hydrogen_bonds_accepted": 0, "angle_from_the_leaving_atom": 172}, {"atoms": "Si4–O7", "group": "OH", "length_ang": 1.679, "bond_order": 0.69, "charge": -0.93, "hydrogen_bonds_accepted": 0, "angle_from_the_leaving_atom": 78}, {"atoms": "Si4–O8", "group": "OH", "length_ang": 1.676, "bond_order": 0.69, "charge": -0.93, "hydrogen_bonds_accepted": 0, "angle_from_the_leaving_atom": 79}]}, {"point": "the products' complex", "molecules": "SiH₃O₄⁻ + C₂H₇N + 3 H₂O", "free_energy_at_25_C_kJ_per_mol": {"ωB97M-V": -58.5, "PBE0-D3(BJ)": -59.8, "r²SCAN-D4": -68.1, "LC-ωPBE-D3(BJ)": -53.9, "ωB97M-V in C-PCM": -55.9}, "energy_without_thermal_terms_by_ωB97M-V_kJ_per_mol": -131.5, "centre": "Si4", "centre's_charge": 1.87, "centre's_neighbours": [{"atoms": "Si4–N2", "group": "NH(C)(C), which leaves", "length_ang": 3.645, "bond_order": 0, "charge": -0.49, "hydrogen_bonds_accepted": 1}, {"atoms": "Si4–O5", "group": "OH", "length_ang": 1.646, "bond_order": 0.74, "charge": -0.98, "hydrogen_bonds_accepted": 0}, {"atoms": "Si4–O6", "group": "OH", "length_ang": 1.662, "bond_order": 0.71, "charge": -0.96, "hydrogen_bonds_accepted": 0}, {"atoms": "Si4–O7", "group": "OH", "length_ang": 1.672, "bond_order": 0.68, "charge": -0.94, "hydrogen_bonds_accepted": 0}, {"atoms": "Si4–O8", "group": "O", "length_ang": 1.589, "bond_order": 0.94, "charge": -1.09, "hydrogen_bonds_accepted": 2}]}], "barrier": {"at_25_C_kJ_per_mol": {"ωB97M-V": 48.2, "PBE0-D3(BJ)": 54.3, "r²SCAN-D4": 46.5, "LC-ωPBE-D3(BJ)": 50.5, "ωB97M-V in C-PCM": 42.2}, "range_over_the_methods_kJ_per_mol": 12.1, "that_range_as_percent_of_ωB97M-V's_barrier": 25, "by_ωB97M-V_it_runs": "from the reactants' complex to saddle 1", "its_parts_by_ωB97M-V_kJ_per_mol": {"energy_in_a_vacuum": 31.8, "the_continuum": 10.3, "zero_point_energy": -1.4, "thermal_enthalpy": -5.5, "minus_T_times_entropy": 13.0}, "the_same_rise_by_the_structures'_B3LYP-D4_kJ_per_mol": 68.7}, "rates": [{"celsius": 25, "barrier_by_ωB97M-V_kJ_per_mol": 48.2, "log10_of_the_rate_per_second_with_1_mol_per_L_of_etchant": {"ωB97M-V": 4.3, "PBE0-D3(BJ)": 3.3, "r²SCAN-D4": 4.6, "LC-ωPBE-D3(BJ)": 3.9, "ωB97M-V in C-PCM": 5.4}, "log10_of_the_dilute_rate_constant_from_the_separate_reactants_by_ωB97M-V_L_per_mol_s": 5.6}, {"celsius": 80, "barrier_by_ωB97M-V_kJ_per_mol": 53.4, "log10_of_the_rate_per_second_with_1_mol_per_L_of_etchant": {"ωB97M-V": 5.0, "PBE0-D3(BJ)": 4.2, "r²SCAN-D4": 5.7, "LC-ωPBE-D3(BJ)": 4.1, "ωB97M-V in C-PCM": 4.8}}], "another_path": {"mechanism": "direct: no adduct of the new group was found to lie on the path", "points": ["the reactants' complex", {"point": "saddle 3", "what": "Between the two ends of its descents, Si4–O8 forms, Si4–N2 breaks and H19 moves from O8 to O6.", "unstable_mode_per_cm": "190i", "that_mode_mostly_changes": ["Si4–O8"], "free_energy_at_25_C_kJ_per_mol": {"ωB97M-V": 52.4, "PBE0-D3(BJ)": 56.0, "r²SCAN-D4": 42.7, "LC-ωPBE-D3(BJ)": 60.9, "ωB97M-V in C-PCM": 56.6}, "energy_without_thermal_terms_by_ωB97M-V_kJ_per_mol": -28.0, "centre": "Si4", "centre's_charge": 1.8, "centre's_neighbours": [{"atoms": "Si4–N2", "group": "NH(C)(C), which leaves", "length_ang": 1.949, "bond_order": 0.42, "charge": -0.48, "hydrogen_bonds_accepted": 0}, {"atoms": "Si4–O5", "group": "O", "length_ang": 1.576, "bond_order": 1.02, "charge": -1.14, "hydrogen_bonds_accepted": 1, "angle_from_the_leaving_atom": 101}, {"atoms": "Si4–O6", "group": "OH", "length_ang": 1.663, "bond_order": 0.71, "charge": -0.94, "hydrogen_bonds_accepted": 0, "angle_from_the_leaving_atom": 92}, {"atoms": "Si4–O7", "group": "OH", "length_ang": 1.648, "bond_order": 0.72, "charge": -0.95, "hydrogen_bonds_accepted": 0, "angle_from_the_leaving_atom": 94}, {"atoms": "Si4–O8", "group": "OH", "length_ang": 2.423, "bond_order": 0.21, "charge": -0.98, "hydrogen_bonds_accepted": 1, "angle_from_the_leaving_atom": 167}]}, "the products' complex"], "barrier_at_25_C_kJ_per_mol": {"ωB97M-V": 59.8, "PBE0-D3(BJ)": 64.5, "r²SCAN-D4": 59.3, "LC-ωPBE-D3(BJ)": 64.5, "ωB97M-V in C-PCM": 56.6}}, "net_reaction": {"about": "That bond's reaction with the neutral reagent, between separate molecules in the continuum with no explicit water, each at 1 mol/L but for water, which is pure. Against eight measured equilibria, ωB97M-V's net reactions are 28 kJ/mol (109%) too favourable for the four in which HF replaces a borate's OH, and 6 (47%) off on average for the rest.", "smiles": "CN(C)[Si](O)(O)O + O >> CNC + O[Si](O)(O)O", "free_energy_at_25_C_kJ_per_mol": {"ωB97M-V": -62.7, "PBE0-D3(BJ)": -60.9, "r²SCAN-D4": -66.4, "LC-ωPBE-D3(BJ)": -58.7, "CCSD(T)": -62.4, "ωB97M-V in C-PCM": -57.0}, "energy_without_thermal_terms_by_ωB97M-V_kJ_per_mol": -49.9}, "other_saddles_or_held_points": {"about": "These are the structures' own B3LYP-D4 energies, with no thermal terms, above the reactants' complex. None is on the paths above.", "list": [{"between": ["the products' complex", "an adduct"], "is_a_saddle": true, "energy_kJ_per_mol": 26.4, "changing_bonds_ang": ["N–Si 2.55"]}, {"between": ["intermediate 1", "an adduct"], "is_a_saddle": true, "energy_kJ_per_mol": 30.9, "changing_bonds_ang": ["O–H 1.17", "O–H 1.26"]}, {"between": ["an adduct", "an adduct"], "is_a_saddle": true, "energy_kJ_per_mol": 66.1, "changing_bonds_ang": ["N–H 1.36", "O–H 1.17"]}, {"between": ["the reactants' complex", "an adduct"], "is_a_saddle": true, "energy_kJ_per_mol": 90.0, "changing_bonds_ang": ["Si–O 2.38"]}]}, "starts_in_the_search": 8621, "series": ["Si(OH)₃ bound to N, in which what changes is the group that leaves", "Si(OH)₃–N(CH₃)₂ with each etchant"], "structures_ang": {"the separate cluster": ["C -0.734 -1.609 0.202", "N -0.436 -0.232 -0.171", "C -1.621 0.531 -0.548", "Si 1.054 0.529 0.104", "O 1.184 1.485 1.444", "O 1.303 1.565 -1.148", "O 2.243 -0.597 0.274", "H 0.183 -2.155 0.464", "H -1.419 -1.657 1.071", "H -1.221 -2.142 -0.635", "H -2.350 0.585 0.283", "H -2.131 0.061 -1.409", "H -1.355 1.558 -0.833", "H 1.069 1.070 2.311", "H 1.915 2.305 -1.016", "H 2.316 -1.298 -0.391"], "the reactants' complex": ["C 1.790 -0.268 -0.791", "N 0.933 -0.246 0.423", "C 1.690 -0.680 1.626", "Si -0.734 -1.142 0.203", "O -1.460 -1.004 1.596", "O -0.227 -2.717 -0.032", "O -1.333 -0.517 -1.130", "O -0.524 -1.542 -3.416", "O -1.682 1.331 2.693", "O -1.335 2.051 -1.544", "O 0.001 2.498 0.838", "H 2.083 -1.303 -1.013", "H 2.691 0.336 -0.616", "H 1.229 0.143 -1.638", "H 2.586 -0.054 1.741", "H 1.051 -0.579 2.511", "H 1.990 -1.729 1.509", "H -0.822 -1.139 -2.541", "H 0.008 -2.948 -0.943", "H -1.631 0.406 2.263", "H 0.404 -1.282 -3.499", "H -0.509 2.455 -0.007", "H -2.606 1.605 2.606", "H -2.258 2.344 -1.558", "H -1.373 1.048 -1.389", "H -0.635 2.185 1.526", "H 0.671 0.749 0.581"], "saddle 1": ["C 1.034 -1.851 2.153", "N 1.501 -0.987 1.041", "C 1.988 -1.817 -0.088", "Si 0.176 0.365 0.485", "O -0.932 -0.647 -0.046", "O 1.284 1.058 -0.532", "O 0.182 0.958 2.047", "O -1.231 -0.134 -2.735", "O -3.356 0.267 0.129", "O -1.066 2.016 0.048", "O -0.249 2.381 -2.243", "H 1.827 -2.557 2.438", "H 0.151 -2.411 1.819", "H 0.766 -1.231 3.015", "H 2.772 -2.503 0.264", "H 2.389 -1.168 -0.874", "H 1.148 -2.398 -0.489", "H -2.444 -0.173 0.049", "H 0.887 1.634 -1.246", "H -0.335 1.771 2.137", "H -1.137 -0.391 -1.780", "H -3.749 0.196 -0.753", "H 2.305 -0.456 1.391", "H -1.989 1.693 0.035", "H -0.815 2.286 -0.967", "H -0.180 3.291 -2.563", "H -0.928 0.806 -2.737"], "intermediate 1": ["C -1.945 -0.958 0.197", "N -1.151 -0.066 1.060", "C -2.028 0.699 1.966", "Si 0.333 1.069 -0.003", "O 0.906 -0.320 -0.602", "O 1.419 2.203 -0.793", "O 0.801 1.488 1.568", "O -1.028 1.834 -0.644", "O -0.029 -1.191 -2.900", "O 3.319 -0.128 -1.577", "O 1.265 -2.441 0.875", "H -1.277 -1.584 -0.404", "H -2.568 -0.353 -0.476", "H -2.603 -1.605 0.800", "H -1.421 1.311 2.642", "H -2.664 0.022 2.562", "H -2.676 1.358 1.373", "H 1.101 -1.621 0.305", "H 3.925 -0.352 -0.856", "H 1.520 2.135 1.550", "H 2.249 1.781 -1.062", "H 0.322 -0.843 -2.021", "H 0.707 -1.078 -3.518", "H 2.392 -0.242 -1.182", "H -0.772 2.517 -1.279", "H -0.557 -0.662 1.643", "H 0.461 -2.971 0.777"], "saddle 2": ["C -1.930 -1.128 0.100", "N -1.274 -0.204 1.024", "C -2.241 0.538 1.834", "Si 0.430 1.148 -0.064", "O 1.047 -0.264 -0.515", "O 1.505 2.292 -0.773", "O 0.624 1.591 1.544", "O -0.962 1.741 -0.784", "O 0.308 -1.295 -2.829", "O 3.504 0.037 -1.396", "O 1.328 -2.245 1.173", "H -1.178 -1.725 -0.429", "H -2.504 -0.556 -0.646", "H -2.627 -1.813 0.618", "H -1.714 1.169 2.562", "H -2.931 -0.133 2.379", "H -2.843 1.189 1.183", "H 1.223 -1.467 0.538", "H 3.473 -0.112 -2.352", "H 1.294 2.284 1.643", "H 2.345 1.892 -1.048", "H 0.554 -0.898 -1.939", "H -0.605 -1.595 -2.716", "H 2.563 -0.137 -1.077", "H -0.761 2.421 -1.443", "H -0.673 -0.747 1.646", "H 2.045 -1.983 1.767"], "the products' complex": ["C -2.085 0.171 -0.220", "N -1.841 -0.915 -1.171", "C -1.833 -0.471 -2.566", "Si 1.589 -0.856 0.060", "O 0.576 -1.946 -0.642", "O 1.676 0.411 -1.012", "O 3.081 -1.609 0.108", "O 1.204 -0.406 1.535", "O 2.091 2.929 0.057", "O -0.576 -1.785 2.889", "O 0.574 2.029 2.107", "H -2.124 -0.232 0.802", "H -1.258 0.896 -0.270", "H -3.028 0.713 -0.425", "H -2.766 0.050 -2.854", "H -0.992 0.222 -2.724", "H -1.695 -1.337 -3.230", "H -0.362 -1.593 -0.842", "H 1.894 1.300 -0.645", "H 3.424 -1.924 -0.741", "H -1.378 -1.795 2.346", "H 2.998 3.075 0.365", "H 1.570 2.713 0.876", "H -2.560 -1.631 -1.052", "H 0.096 -1.267 2.343", "H 0.818 1.057 1.908", "H 0.907 2.202 3.000"], "saddle 3": ["C 0.286 1.605 -2.115", "N -0.882 1.600 -1.196", "C -1.157 2.968 -0.687", "Si -0.713 0.270 0.219", "O 0.574 0.795 0.962", "O -2.266 0.561 0.738", "O -0.634 -1.009 -0.818", "O -1.059 -1.352 1.985", "O -0.065 -3.658 1.667", "O 2.767 -0.565 0.790", "O 1.460 -2.709 -0.368", "H 1.180 1.892 -1.548", "H 0.425 0.601 -2.531", "H 0.118 2.325 -2.927", "H -2.066 2.955 -0.075", "H -0.308 3.296 -0.074", "H -1.289 3.661 -1.531", "H -0.477 -2.706 1.837", "H -2.400 -0.101 1.448", "H 1.008 -3.144 0.401", "H -0.578 -0.943 2.718", "H 2.026 -2.008 0.038", "H 0.387 -3.898 2.489", "H 3.335 -0.096 0.161", "H 1.914 -0.006 0.851", "H 0.110 -1.650 -0.683", "H -1.698 1.317 -1.751"]}, "run_times": ["search by a learned potential (OrbMol-v2) plus a model of solvation (27 atoms): 912 s on 32 vCPUs (Intel Xeon).", "convergence of saddles, with the descents to their ends, by B3LYP-D4 in C-PCM water, in PySCF, 7 runs (27 atoms): 222 to 711 s each on 8 vCPUs (AMD EPYC, Intel Xeon).", "relaxation of the lowest candidates by B3LYP-D4 in C-PCM water, in PySCF, 3 runs (27 atoms): 473 to 586 s each on 8 vCPUs (AMD EPYC, Intel Xeon).", "vibrations by B3LYP-D4 in C-PCM water, in PySCF, 7 runs (16 to 27 atoms): 126 to 950 s each on 16 vCPUs (AMD EPYC, Intel Xeon).", "def2-TZVPD single points in PySCF, in four functionals in SMD water, and in ωB97M-V also in C-PCM and a vacuum, 13 runs (3 to 27 atoms): 18 to 940 s each on 4 vCPUs (AMD EPYC, Intel Xeon).", "search by a learned potential (OrbMol-v2) plus a model of solvation, 2 runs (11 to 16 atoms): 71 to 298 s each on 16 vCPUs (AMD EPYC).", "relaxation of the lowest candidates by B3LYP-D4 in C-PCM water, in PySCF, 5 runs (3 to 16 atoms): 17 to 198 s each on 4 vCPUs (AMD EPYC).", "vibrations by B3LYP-D4 in C-PCM water, in PySCF, 4 runs (3 to 11 atoms): 7 to 101 s each on 4 vCPUs (AMD EPYC).", "search by a learned potential (OrbMol-v2) plus a model of solvation, 3 runs (3 to 10 atoms): 10 to 208 s each on 4 vCPUs (AMD EPYC)."]}